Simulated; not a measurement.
{"formula": "HfSe2", "space_group": "P-3m1", "property": "point defect", "of": {"defect": "Nb on Hf's site"}, "method": {"name": "r²SCAN+rVV10 supercell at one k-point, searched from several starting structures in PBEsol, corrected for its size, and set against HSE06's band edges, with the energies of the states that are stable or nearly so from a larger supercell of 108 atoms", "program": "VASP 6.6.1, with our DFT code for the band edges and the permittivity, and pydefect 0.10.1 for the correction", "known_error": "Twenty donors' levels were 0.15 eV from measured ones on average, but the seven deeper than 0.1 eV were 0.4 off and the worst 1.4; formation energies were 0.5 eV off for Schottky and Frenkel pairs, nearly all in halides, and a like calculation of neutral oxygen vacancies was 0.8 eV off; those tests had no larger supercell."}, "notes": ["Charges from +1 to −1 were calculated, in a supercell of 54 atoms whose images lie 11.3 Å apart. There, at one mean-value k-point, away from Γ, VASP relaxed nine defect structures with PBEsol, and then, with r²SCAN+rVV10, the best at each charge that the defect held. A relaxation stops, often at its first step in the second functional, once it is predicted to gain under 4 meV more in the first or 8 meV in the second, and that gain is counted. One that runs out of steps may have up to 50 meV left. The size correction (after Kumagai and Oba) uses a static permittivity of 6 to 44 by axis.", "Where Nb has a partly filled d or f shell, its levels are less sure, since r²SCAN misplaces such a shell.", "Each charge's spin was chosen in PBEsol, at a k-point that splits degenerate levels, so a higher one may be the true one. Only the nearest neighbours are listed, so longer bonds may be left out.", "The remaining notes are on the crystal's structure and ground state.", "With spin–orbit coupling a gap in r²SCAN+rVV10 is usually too narrow, so it needn't be nearer the real one than the gap without."], "caution": "The crystal's structure or ground state is in some doubt; see the notes after the results.", "structure": {"cell": {"a": 3.752, "c": 6.207}, "sites": [["Hf", "1a", 0, 0, 0], ["Se", "2d", "1/3", "2/3", 0.2511]], "relaxed_in": "r²SCAN+rVV10", "starting_structure": "a calculated one from the Materials Project"}, "values": {"host_band_gap_eV": 1.16, "stable_charges": [1, 0, -1], "transition_levels": [{"charges": "+1/0", "above_valence_band_eV": 0.5, "below_conduction_band_eV": 0.66}, {"charges": "0/-1", "above_valence_band_eV": 0.81, "below_conduction_band_eV": 0.34}], "formation_energy_with_fermi_level_at_valence_band_top_eV": {"+1": 0.19, "0": 0.69, "-1": 1.51}, "formation_energy_with_fermi_level_in_mid_gap_eV": 0.69, "growth_for_these_energies": {"favours_the_defect": "most", "chemical_potentials_from_elements_at_0_K_eV": {"Nb": -1.6, "Hf": -3.21}, "in_equilibrium_with": ["solid NbSe₂ from the Materials Project"]}, "unpaired_electrons": {"+1": 0, "0": 1, "-1": 2}, "capture_of_a_carrier": {"charge_before": 1, "captures": "electron", "zero_phonon_line_eV": 0.65, "relaxation_energy_eV": 0.25, "mean_phonon_energy_meV": 21, "huang_rhys_factor": 12.0, "classical_barrier_to_nonradiative_capture_eV": 0.17, "emission_peak_if_radiative_eV": 0.41, "emission_width_at_300_K_eV": 0.27}}, "ground_state": {"method": "r²SCAN+rVV10", "program": "our DFT code", "energy_above_hull_meV_per_atom": 0, "magnetic_order": "none"}, "notes_on_the_results": {"notes": ["Aligned by the mean electrostatic potential, HSE06's valence-band top lies 0.17 eV below r²SCAN+rVV10's, and its conduction-band bottom 0.18 eV above r²SCAN+rVV10's, whose gap is 0.81 eV with the supercell's settings. These values leave out spin–orbit coupling, which narrows the ground state's gap by 0.18 eV. Unless it is said below, a deep level stays put while those edges move, so its depth changes by that edge's shift.", "With r²SCAN+rVV10, VASP also relaxed the states that are stable or nearly so in a larger supercell, of 108 atoms whose images lie 14.4 Å apart, and corrected them likewise. That changed their energies by −0.04 eV at +1, +0.02 eV at 0, +0.08 eV at 0 with the electron trapped and +0.01 eV at −1. The results include those changes, while the structures, the relaxation that follows a capture and any other state's energy are the first cell's. Counting from the valence-band top, the first cell alone gave (+1/0) at 0.44 eV; (0/−1) at 0.82 eV.", "At a charge of +1, it has 6 Se at 2.60 to 2.63 Å, where Hf had 6 Se at 2.67 Å. At a charge of 0, with one unpaired electron and 79% of the atoms' spin on one Nb, it has 6 Se at 2.62 to 2.67 Å, where Hf had 6 Se at 2.67 Å. At a charge of −1, with two unpaired electrons and 76% of the atoms' spin on one Nb, it has 6 Se at 2.67 to 2.71 Å, where Hf had 6 Se at 2.67 Å.", "At a charge of +1 the defect can capture an electron from the conduction-band bottom, which frees 0.65 eV. The atoms then move, by 1.7 amu^½ Å in mass-weighted distance, and give 0.25 eV to phonons, so the emission peaks at 0.41 eV. Of that relaxation, 0.16 eV is the correction for the cell's size, mostly for the ions' polarisation beyond it. The motion and its forces are only those within the cell. By the forces that set off that motion, the phonons' mean energy is 21 meV, and so the Huang–Rhys factor is 12. That makes the band 0.17 eV wide at half its height in the cold, and 0.27 eV at 300 K. The two states' parabolas cross 0.17 eV up, which is the classical barrier to capture without light. Any error in HSE06's gap passes into these energies. Stiff modes rule the phonons' mean energy, so the Huang–Rhys factor is a lower bound. In our tests in GaN, this method's emission peaks were 0.15 to 0.9 eV too low.", "The remaining notes are on the crystal's structure and ground state.", "At its size, the gap in r²SCAN+rVV10 is typically 20 to 40% too narrow, by our tests, and can be under half the real one."]}, "run_times": {"this_property": ["Our DFT code, r²SCAN single point, 2 runs (3 atoms): 5 s (144 k-points) and 8 s (600 k-points) on 4 vCPUs (AMD EPYC).", "Our DFT code, r²SCAN single point with band energies, 4 runs (3 atoms): from 5 s (320 k-points, bands at 15 k-points) to 7 s (320 k-points, bands at 207 k-points) on 4 vCPUs (AMD EPYC), summing to 23 s.", "Our DFT code, HSE06 single point with band energies (3 atoms, 243 k-points, bands at 4 k-points): 40 s on 16 vCPUs (AMD EPYC).", "Our DFT code, r²SCAN DFPT Γ-point phonons, permittivity and Born charges with their ground state (3 atoms, 243 k-points, 1,125-point k-mesh for the density and further k-points of its own for the field's response): 58 s on 4 vCPUs (AMD EPYC).", "pydefect, finite-size charge corrections, 18 runs: 2 to 4 s each on 4 vCPUs, summing to 44 s.", "Its runs, timed or not, include those on the perfect crystal, and any on an element, but not those behind its hull of competing phases."]}}